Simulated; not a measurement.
{"formula": "Zr2O", "space_group": "P312", "property": "Bader charges", "method": {"name": "r²SCAN, with Bader's analysis of the density", "program": "our DFT code", "known_error": "In our tests on over 100 crystals, our DFT code's and VASP's mean charges of an element differed by 0.01 e in the median, and by about 0.3 e at most, in perchlorates, where our DFT code's match a calculation with all the electrons."}, "notes": ["A Bader charge is not an oxidation state: in a salt it's usually smaller, and in an alloy it also counts how the atoms share the space.", "Our own script averages the atoms' charges, and gives any maximum of the density on a bond between two like atoms of a non-metal or metalloid to those atoms.", "Electrons between the atoms, as in an electride, count as an atom's unless the density has a maximum there."], "values": {"mean_charges_e": {"Zr": 0.74, "O": -1.48}, "mean_basin_volumes_Å3": {"Zr": 18.9, "O": 10.4}}, "structure": {"cell": {"a": 5.654, "c": 10.418}, "sites": [["Zr", "6l", 0.0098, 0.3342, 0.8712], ["Zr", "6l", 0.3337, 0.0001, 0.3741], ["O", "1a", 0, 0, 0], ["O", "1b", 0, 0, 0.5], ["O", "1c", "1/3", "2/3", 0], ["O", "1f", "2/3", "1/3", 0.5], ["O", "2h", "1/3", "2/3", 0.2575]], "relaxed_in": "r²SCAN", "starting_structure": "a calculated one from the Materials Project"}, "ground_state": {"method": "r²SCAN", "program": "our DFT code", "energy_above_hull_meV_per_atom": 28, "magnetic_order": "none"}, "notes_on_the_results": {"notes": ["The remaining notes are on the crystal's structure and ground state.", "The crystal lies 28 meV per atom above another structure of this formula, one from OQMD in space group P-31m."]}, "run_times": {"this_property": ["Our DFT code, r²SCAN single point with Bader charges (18 atoms, 405 k-points): 34 s on 16 vCPUs (AMD EPYC)."]}}